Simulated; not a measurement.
{"formula": "Hf3Rh", "space_group": "P4/mmm", "property": "electric field gradients and quadrupole couplings", "method": {"name": "r²SCAN", "program": "dft", "known_error": "In our tests on 74 crystals, 83 quadrupole couplings of various elements lay typically 10% from the measured ones, and within 25% four times in five, though small ones can be far off."}, "notes": ["The gradients are for atoms at rest. Vzz is the tensor's principal value of largest size. A coupling is the size of eQVzz/h, for the isotope's tabulated quadrupole moment Q (Stone, IAEA, INDC(NDS)-0833, 2021). A site's number counts its element's sites in the structure's order.", "Spin–orbit coupling is left out, which can move the gradients at and beside Hf. In our tests it moved some heavy elements' by next to nothing, and Bi's in Bi₂Se₃ by over half."], "caution": "Some of these results are doubtful; see the notes after them.", "values": {"sites": {"Hf1": {"Vzz_1e21_V_per_m2": 16.7, "asymmetry": 0.0, "Vzz_axis": "along c", "isotope": "177Hf", "quadrupole_coupling_size_MHz": 1363, "highest_NQR_line_MHz": 292}, "Hf2": {"Vzz_1e21_V_per_m2": 3.07, "asymmetry": 0.0, "Vzz_axis": "along c", "isotope": "177Hf", "quadrupole_coupling_size_MHz": 250, "highest_NQR_line_MHz": 53.5}, "Rh": {"Vzz_1e21_V_per_m2": -2.82, "asymmetry": 0.0}}}, "structure": {"cell": {"a": 3.265, "c": 7.331}, "sites": [["Hf", "1a", 0, 0, 0], ["Hf", "2h", 0.5, 0.5, 0.2802], ["Rh", "1b", 0, 0, 0.5]], "relaxed_in": "r²SCAN", "starting_structure": "a calculated one from the Alexandria database"}, "ground_state": {"method": "r²SCAN", "program": "dft", "energy_above_hull_meV_per_atom": 30, "magnetic_order": "none"}, "notes_on_the_results": {"notes": ["At Rh, a coarser mesh of k-points may change the gradient by up to a quarter, or by 0.04 × 10²¹ V/m² where it is small."]}, "run_times": {"this_property": ["r²SCAN single point with electric field gradients (4 atoms, 12,672 k-points): 23 s on 16 vCPUs (AMD EPYC).", "r²SCAN single point with electric field gradients (4 atoms, 5,054 k-points): 37 s on 4 vCPUs (AMD EPYC).", "Together these used 8.6 vCPU-minutes."]}}